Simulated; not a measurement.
{"formula": "CaInP", "space_group": "Pnma", "property": "relaxed structure and formation energy", "method": {"name": "r²SCAN+rVV10", "program": "dft"}, "notes": ["A learned potential took the relaxation's first steps, and DFT finished it. No distortion of lower symmetry was looked for, except any that an order of spins or orbitals brings, so the crystal may be unstable against one.", "The hull is built from a list of measured and predicted phases of these elements, in the same method. Most of those were relaxed by a learned potential and then loosely by DFT, which in a few left the potential's cell as it was.", "The formation energy is relative to fcc Ca, fcc In and black P (measured enthalpies usually start from red P or else from white P, which lies higher).", "Our list of phases has no other structure of this formula, so none was compared."], "caution": "Some of these results are doubtful; see the notes after them.", "values": {"formation_energy_eV_per_atom": -0.828, "energy_above_hull_meV_per_atom": 95, "cohesive_energy_eV_per_atom": 3.63, "band_gap_eV": 0.3, "gap_is_direct": false, "least_direct_gap_eV": 0.37, "density_g_per_cm3": 4.07, "volume_Å3_per_atom": 25.27, "magnetic_order": "none", "dimensions_of_bonding": 3, "is_polar": false, "nearest_neighbours_Å": {"In–P": 2.68, "Ca–P": 2.91}, "neighbours": {"Ca": "4 P (3 at 2.91 and 1 at 3.08 Å) and 3 In at 3.26 Å [CaP₄, with angles of 92, 93, 97 and 164°]", "In": "3 P (1 at 2.68 and 2 at 2.75 Å) and 3 Ca at 3.26 Å", "P": "3 In (1 at 2.68 and 2 at 2.75 Å) and 4 Ca (3 at 2.91 and 1 at 3.08 Å)"}, "shortest_distances_of_other_pairs_Å": {"Ca–Ca": 3.96}, "lowest_mixture_of_other_formulas": [{"formula": "Ca3InP3", "space_group": "Pnma", "share_of_atoms": 0.467, "formation_energy_eV_per_atom": -1.169, "structure_is_from": "the Materials Project"}, {"formula": "CaIn2P2", "space_group": "P6_3/mmc", "share_of_atoms": 0.333, "formation_energy_eV_per_atom": -0.772, "structure_is_from": "the Materials Project"}, {"formula": "CaIn2", "space_group": "P6_3/mmc", "share_of_atoms": 0.2, "formation_energy_eV_per_atom": -0.596, "structure_is_from": "the Materials Project"}], "energy_above_that_mixture_meV_per_atom": 95}, "structure": {"cell": {"a": 10.81, "b": 4.17, "c": 6.728}, "sites": [["Ca", "4c", 0.093, 0.25, 0.2003], ["In", "4c", 0.1266, 0.25, 0.6816], ["P", "4c", 0.3201, 0.25, 0.4328]], "relaxed_in": "r²SCAN+rVV10", "before_relaxation": {"source": "a calculated one from the Alexandria database", "space_group": "Pnma", "cell": {"a": 10.593, "b": 4.278, "c": 6.876}, "sites": [["Ca", "4c", 0.0997, 0.25, 0.1729], ["In", "4c", 0.1159, 0.25, 0.6591], ["P", "4c", 0.3196, 0.25, 0.4156]]}}, "notes_on_the_results": {"notes": ["With a gap as narrow as this crystal's, r²SCAN+rVV10 can put the wrong valley lowest, as it does in Ge.", "Through its 4 P, Ca shares edges with 2 Ca and 3 In, and corners with 8 Ca (Ca–P–Ca 92 to 131°) and 6 In. Through its 3 P, In shares edges with 3 Ca, and corners with 6 Ca and 6 In (In–P–In 99 to 123°).", "No moments survive from a start with parallel spins.", "The band gap is indirect, from a point near k = (0.01, 0.06, 0.28) to a point near k = (0, 0.47, 0.13). The least direct gap lies at a point near k = (0, 0, 0.3). Here k is in the reciprocal axes of the conventional cell.", "In r²SCAN+rVV10, a gap as narrow as this crystal's is often half the real one, or less."], "on_the_method": {"known_error": "On compounds with a large volume per atom in our tests, it missed measured formation enthalpies by 0.06 eV per atom and volumes by 1.7% on average. Its competing phases and elements may have used any of our builds. Put on one zero, their energies agreed within 0.13 meV per atom in nine of ten, but about one magnetic run in fifty ended in another state."}}, "run_times": {"relaxation_and_ground_state": ["The learned potential PET-MAD, first guess at the structure, which DFT may not use (12 atoms): 12 s on 4 vCPUs (AMD EPYC).", "r²SCAN+rVV10 single point, 2 runs (12 atoms): 16 s (120 k-points) and 17 s (36 k-points, spin-polarised) on 4 vCPUs (AMD EPYC).", "r²SCAN+rVV10 relaxation (12 atoms, 60 k-points, 8 steps): 8 s on 16 vCPUs (Intel Xeon).", "r²SCAN+rVV10 single point with band energies, 3 runs (12 atoms, 80 k-points): from 7 s (bands at 41 k-points) to 13 s (bands at 68 k-points) on 16 vCPUs (AMD EPYC), summing to 28 s.", "r²SCAN+rVV10 single point with band energies, 2 runs (12 atoms, 80 k-points): 13 s (bands at 18 k-points) and 13 s (bands at 10 k-points) on 4 vCPUs (AMD EPYC).", "Together these used 14 vCPU-minutes."]}}